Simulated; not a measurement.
{"formula": "C18H10F2N2O", "space_group": "P-1", "property": "relaxed structure and formation energy", "method": {"name": "r²SCAN+rVV10", "program": "dft", "known_error": "On molecular and organic crystals with hydrogen in our tests, none with a Hubbard U, it put 14 formation energies 0.1 eV per atom below their measured enthalpies, and made volumes 5% too small, on average. Its competing phases and elements may have used any of our builds. Put on one zero, their energies agreed within 0.13 meV per atom in nine of ten, but about one magnetic run in fifty ended in another state."}, "notes": ["The hull is built from a list of measured and predicted phases of these elements, in the same method. Most of those were relaxed by a learned potential and then loosely by DFT, which in a few left the potential's cell as it was.", "The formation energy leaves out zero-point energy, which matters with so much hydrogen.", "The cohesive energy is relative to free atoms, and not to free molecules.", "An organic compound can lie far above the hull and still keep, since its bonds change only over high barriers.", "The groups are judged by their atoms' distances, and leave out bonds to metals.", "A label such as C1 counts that element's sites, in the structure's order.", "The formation energy is relative to graphite, H₂ molecules, O₂ molecules, N₂ molecules and F₂ molecules.", "Our list of phases has no other structure of this formula, so none was compared.", "In a crystal of molecules, the gap in r²SCAN+rVV10 was typically 35 to 45% narrower than by G₀W₀ in our tests."], "values": {"formation_energy_eV_per_atom": -0.123, "energy_above_hull_meV_per_atom": 324, "cohesive_energy_eV_per_atom": 5.47, "band_gap_eV": 3.09, "gap_is_direct": false, "least_direct_gap_eV": 3.11, "density_g_per_cm3": 1.55, "volume_Å3_per_atom": 10.01, "magnetic_order": "none", "covalent_groups_of_non_metals_per_formula_unit": {"C18H10F2N2O": 1}, "dimensions_of_bonding": 0, "is_polar": false, "nearest_neighbours_Å": {"C–H": 1.08, "C–N": 1.3, "C–F": 1.34, "C–O": 1.36, "C–C": 1.38}, "neighbours": {"C1": "1 N at 1.30 Å, 1 O at 1.37 Å and 1 C at 1.46 Å", "C2, C3, C5, C12, C14, C15, C16, C17 and C18": "1 H at 1.08 Å and 2 C at 1.38 to 1.40 Å (C–C–C 115 to 122°)", "C4": "1 H at 1.09 Å, 1 N at 1.33 Å and 1 C at 1.39 Å (N–C–C 124°)", "C6 and C8": "1 N at 1.34 to 1.39 Å and 2 C at 1.39 to 1.48 Å", "C7 and C9": "3 C at 1.39 to 1.48 Å", "C10 and C13": "1 F at 1.34 to 1.35 Å and 2 C at 1.38 to 1.39 Å", "C11": "1 O at 1.36 Å and 2 C at 1.38 and 1.40 Å", "H1, H2, H3, H4, H5, H6, H7, H8, H9 and H10": "1 C at 1.08 to 1.09 Å", "O": "2 C at 1.36 and 1.37 Å (104° apart)", "N1 and N2": "2 C at 1.30 to 1.39 Å (104 to 118° apart)", "F1 and F2": "1 C at 1.34 to 1.35 Å"}, "lowest_mixture_of_other_formulas": [{"formula": "C", "share_of_atoms": 0.545}, {"formula": "NH4F", "space_group": "P-43m", "share_of_atoms": 0.364, "formation_energy_eV_per_atom": -0.962, "structure_is_from": "our own calculations"}, {"formula": "H2O", "space_group": "R-3", "share_of_atoms": 0.091, "formation_energy_eV_per_atom": -1.067, "structure_is_from": "the Materials Project"}], "energy_above_that_mixture_meV_per_atom": 324}, "structure": {"cell": {"a": 7.546, "b": 9.427, "c": 10.085, "alpha": 105.23, "beta": 103.58, "gamma": 96.65}, "sites": [["C", "2i", 0.0109, 0.2885, 0.3136], ["C", "2i", 0.0215, 0.7485, 0.1421], ["C", "2i", 0.0494, 0.754, 0.2845], ["C", "2i", 0.0614, 0.8817, 0.1105], ["C", "2i", 0.1194, 0.8912, 0.3892], ["C", "2i", 0.1564, 0.0188, 0.3475], ["C", "2i", 0.179, 0.2985, 0.4248], ["C", "2i", 0.2107, 0.6797, 0.8433], ["C", "2i", 0.2362, 0.1686, 0.4519], ["C", "2i", 0.2736, 0.4383, 0.517], ["C", "2i", 0.2818, 0.792, 0.7926], ["C", "2i", 0.3279, 0.6361, 0.948], ["C", "2i", 0.3807, 0.19, 0.5742], ["C", "2i", 0.4231, 0.4565, 0.6337], ["C", "2i", 0.4189, 0.1844, 0.0616], ["C", "2i", 0.4654, 0.8618, 0.8352], ["C", "2i", 0.477, 0.3298, 0.6625], ["C", "2i", 0.4864, 0.2935, 0.0053], ["H", "2i", 0.0203, 0.6524, 0.3132], ["H", "2i", 0.0295, 0.3557, 0.944], ["H", "2i", 0.0398, 0.8815, 0], ["H", "2i", 0.1445, 0.8991, 0.501], ["H", "2i", 0.2767, 0.5505, 0.9906], ["H", "2i", 0.2731, 0.1338, 0.0244], ["H", "2i", 0.3909, 0.3235, 0.9232], ["H", "2i", 0.406, 0.6628, 0.2485], ["H", "2i", 0.4938, 0.568, 0.7006], ["H", "2i", 0.4831, 0.0533, 0.2078], ["O", "2i", 0.1392, 0.8132, 0.6928], ["N", "2i", 0.023, 0.6303, 0.7719], ["N", "2i", 0.1256, 0.0142, 0.2096], ["F", "2i", 0.216, 0.562, 0.4949], ["F", "2i", 0.4359, 0.0703, 0.6085]], "relaxed_in": "r²SCAN+rVV10", "before_relaxation": {"source": "a measured one from the Crystallography Open Database", "space_group": "P-1", "cell": {"a": 7.904, "b": 9.526, "c": 10.344, "alpha": 103.88, "beta": 105.78, "gamma": 98.41}, "sites": [["C", "2i", 0.0063, 0.2854, 0.3108], ["C", "2i", 0.0203, 0.7544, 0.1492], ["C", "2i", 0.0474, 0.7617, 0.2875], ["C", "2i", 0.0594, 0.8844, 0.1168], ["C", "2i", 0.1159, 0.8972, 0.388], ["C", "2i", 0.1545, 0.023, 0.3468], ["C", "2i", 0.1745, 0.2989, 0.4226], ["C", "2i", 0.2116, 0.6879, 0.8461], ["C", "2i", 0.235, 0.1734, 0.4482], ["C", "2i", 0.2655, 0.4381, 0.5142], ["C", "2i", 0.2805, 0.7946, 0.7924], ["C", "2i", 0.3276, 0.6468, 0.95], ["C", "2i", 0.3814, 0.1989, 0.5677], ["C", "2i", 0.4143, 0.4598, 0.6289], ["C", "2i", 0.4273, 0.1814, 0.0648], ["C", "2i", 0.4595, 0.862, 0.8325], ["C", "2i", 0.4725, 0.3375, 0.6555], ["C", "2i", 0.4923, 0.2859, 0.0072], ["H", "2i", 0.0198, 0.676, 0.3129], ["H", "2i", 0.0234, 0.3361, 0.9209], ["H", "2i", 0.0391, 0.8792, 0.0228], ["H", "2i", 0.1361, 0.9045, 0.4825], ["H", "2i", 0.2852, 0.5765, 0.9892], ["H", "2i", 0.3042, 0.1392, 0.0334], ["H", "2i", 0.4117, 0.3115, 0.9375], ["H", "2i", 0.4271, 0.6513, 0.2676], ["H", "2i", 0.4742, 0.5549, 0.687], ["H", "2i", 0.4981, 0.0678, 0.2068], ["O", "2i", 0.1392, 0.8131, 0.6912], ["N", "2i", 0.026, 0.6384, 0.7762], ["N", "2i", 0.1244, 0.0172, 0.2114], ["F", "2i", 0.2051, 0.5579, 0.4925], ["F", "2i", 0.4411, 0.0815, 0.5995]]}}, "measured": ["Measured at an unlisted temperature: a = 7.904 Å, b = 9.526 Å, c = 10.344 Å, α = 103.88°, β = 105.78° and γ = 98.41° (Yu et al., Organic letters, 2013; COD 1508952). The relaxed volume is 6.8% smaller. In the measured cell, the relaxed fractional coordinates put every atom but H within 0.17 Å of its measured place, and every H within 0.28 Å. A measured place of H is often rough, above all where it was found with X-rays, which hardly see H and put it too near the atom that it is bonded to."], "notes_on_the_results": {"notes": ["DFT reaches this structure both by itself and after a learned potential has taken the relaxation's first steps. No distortion of lower symmetry was looked for, except any that an order of spins or orbitals brings, so the crystal may be unstable against one.", "Its volume ends 7% smaller than in the measured structure from which it began. The calculation leaves out thermal and zero-point expansion.", "The strongest bonds, judged by their lengths, form separate C₁₈H₁₀ON₂F₂ groups, and the shortest contact between those is H–O at 2.29 Å. Between atoms other than H it is F–F at 2.69 Å.", "The NH₄F in the mixture lies 11 meV per atom below a measured form, which is in space group P6_3mc (COD 2107259).", "No moments survive from a start with parallel spins.", "The band gap is indirect, from a point near k = (−0.17, 0.52, 0.04) to the zone-boundary point k = (0.5, 0, 0). The least direct gap lies at a point near k = (0.11, 0.42, 0). Here k is in the reciprocal axes of the conventional cell."]}, "run_times": {"relaxation_and_ground_state": ["The learned potential PET-MAD, first guess at the structure, which DFT may not use (66 atoms): 58 s on 4 vCPUs (AMD EPYC).", "r²SCAN+rVV10 single point, 2 runs (66 atoms, 18 k-points, spin-polarised): 16 to 19 s each on 16 vCPUs (AMD EPYC).", "r²SCAN+rVV10 relaxation, 4 runs (66 atoms): from 13 s (12 k-points, 2 steps) to 46 s (18 k-points, 14 steps) on 16 vCPUs (AMD EPYC), summing to 1.9 min.", "r²SCAN+rVV10 single point with band energies, 3 runs (66 atoms, 18 k-points): from 17 s (bands at 30 k-points) to 40 s (bands at 78 k-points) on 16 vCPUs (AMD EPYC), summing to 76 s.", "Together these used 64 vCPU-minutes."]}}